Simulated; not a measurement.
{"formula": "Zr2CoP", "space_group": "Amm2", "property": "plasma frequency and Fermi velocity", "method": {"name": "r²SCAN", "program": "The DFT code and BoltzTraP2 26.3.1", "known_error": "In our tests on 28 metals, its plasma frequencies missed the measured ones by 13% in the median and were mostly too high, most of all in the magnets Fe and FeSn, at 1.7 and 2.6 times the measured."}, "notes": ["BoltzTraP2 interpolated the bands from 1240 irreducible k-points. The sums over the Fermi surface are at 300 K, without spin–orbit coupling, averaged over magnetic domains. The plasma frequency is Drude's, unscreened. All electrons are taken to have one mean free path λ, which isn't calculated. Correlations that make electrons heavier are left out.", "These are the figures of the magnetic order that is given, and can change much with that order.", "The remaining notes are on the crystal's structure and ground state.", "r²SCAN puts the magnetic metals Cr, Fe and Co too low in energy beside many of their compounds, so one that has been made can seem unstable, most of all where that element is among its competing phases.", "A non-collinear magnetic order, of which none was calculated, may be lower.", "r²SCAN can give a metal moments that are too large, or that the real one lacks, and can choose the wrong order."], "caution": "The crystal's structure or ground state is in some doubt; see the notes after the results.", "values": {"plasma_frequency_eV": 1.9, "rms_fermi_velocity_1e5_m_per_s": 1.91, "resistivity_times_mean_free_path_1e-16_ohm_m2": 29.1, "lowest_plasma_frequency_eV": 1.68, "highest_plasma_frequency_eV": 2.16, "resistivity_times_mean_free_path_along_best_axis_1e-16_ohm_m2": 24.0, "resistivity_times_mean_free_path_along_worst_axis_1e-16_ohm_m2": 32.9}, "structure": {"cell": {"a": 3.704, "b": 3.681, "c": 9.858}, "sites": [["Zr", "2a", 0, 0, 0], ["Zr", "2b", 0.5, 0, 0.2866], ["Co", "2a", 0, 0, 0.7252], ["P", "2b", 0.5, 0, 0.5727]], "relaxed_in": "r²SCAN", "starting_structure": "a calculated one from the Alexandria database"}, "ground_state": {"method": "r²SCAN", "program": "dft", "energy_above_hull_meV_per_atom": 22, "magnetic_order": "antiferromagnetic"}, "notes_on_the_results": {"notes": ["The plasma frequency is 2.16 eV along a, 1.84 along c and 1.68 along b, with a root mean square of 1.90. On their own k-mesh, these sums have 0.64 states per eV and atom at the Fermi level.", "The resistivity times λ is 24.0 × 10⁻¹⁶ Ω m² along a, 32.1 along c and 32.9 along b, with a harmonic mean of 29.1.", "The remaining notes are on the crystal's structure and ground state.", "Another structure of this formula, one from the Materials Project in space group P2_1/m, lies 11 meV per atom below the crystal.", "Against the structure on which the magnetic orders were first compared, the lowest one's relaxation strains the crystal by up to 1.2% and shifts atoms by up to 0.05 Å."]}, "run_times": {"this_property": ["r²SCAN single point with band energies, 6 runs (8 atoms, 1,600 k-points, spin-polarised): from 95 s (bands at 185 k-points) to 2.2 min (bands at 620 k-points) on 16 vCPUs (Intel Xeon), summing to 11 min.", "BoltzTraP2, band interpolation and Boltzmann transport, 3 runs (8 atoms, 10 bands): from 5 s (413 irreducible k-points) to 9 s (1,240 irreducible k-points) on 4 vCPUs (AMD EPYC), summing to 20 s.", "Together these used 2.9 vCPU-hours."]}}